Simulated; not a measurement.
{"formula": "Ba2FeV2O9", "space_group": "P2_1/m", "property": "effective masses", "method": {"name": "r²SCAN+U without spin–orbit coupling or phonons, as the bare bands' conductivity masses, averaged over each edge's carriers at 300 K", "program": "The DFT code and BoltzTraP2 26.3.1"}, "notes": ["A carrier's mass is the harmonic mean over directions.", "The distance to the next band is the least at one k-point, among the states within 0.1 eV of the edge.", "A density-of-states mass is that of one band with both spins which would hold as many carriers.", "The moments are held in their order, which a real crystal may have lost at 300 K. Another order, even of nearly the same energy, can halve or double a heavy mass.", "Values are capped at 50 mₑ. A heavier mass is only rough, and the interpolation's noise can make it far too light.", "These masses can depend strongly on the U, and with the same U two codes differed by a quarter in one of our tests. Real carriers in such a crystal may hop as small polarons, which are left out.", "Coordinates of k are in the reciprocal axes of the conventional cell.", "The remaining notes are on the crystal's structure and ground state.", "In our tests on oxides, the gap in r²SCAN with a U missed measured ones by 0.5 eV on average, and was about as often too wide as too narrow.", "r²SCAN+U can choose the wrong magnetic order, or give one to a crystal that really has none."], "caution": "Some of these results are doubtful; see the notes after them.", "structure": {"cell": {"a": 8.451, "b": 5.824, "c": 9.323, "beta": 114.34}, "sites": [["Ba", "2e", 0.293, 0.25, 0.4064], ["Ba", "2e", 0.7005, 0.25, 0.2299], ["Fe", "2a", 0, 0, 0], ["V", "2e", 0.5795, 0.25, 0.8054], ["V", "2e", 0.99, 0.25, 0.6851], ["O", "2e", 0.1241, 0.25, 0.5953], ["O", "2e", 0.1433, 0.25, 0.0676], ["O", "2e", 0.4793, 0.25, 0.9261], ["O", "2e", 0.7843, 0.25, 0.5511], ["O", "2e", 0.8125, 0.25, 0.918], ["O", "4f", 0.0252, 0.4995, 0.8008], ["O", "4f", 0.4889, 0.5177, 0.3134]], "relaxed_in": "r²SCAN+U (U = 2.5 eV on Fe and 1 eV on V)", "starting_structure": "a calculated one from the Alexandria database"}, "values": {"electron_mass_mₑ": 9.2, "electron_masses_by_direction_mₑ": {"along b": 4.4, "at 6° from c": 13, "at 6° from the normal to the bc plane": 43}, "electron_density_of_states_mass_mₑ": 6.9, "effective_density_of_conduction_states_at_300_K_per_cm3": 4.6e+20, "conduction_bottom_at": "near k = (0, 0.29, 0)", "distance_to_the_next_conduction_band_of_its_spin_eV": 0.02, "distance_to_the_conduction_bottom_of_the_other_spin_eV": 1.03, "hole_mass_mₑ": 4.4, "hole_masses_by_direction_mₑ": {"along b": 1.7, "at 5° from a": 12, "at 5° from the normal to the ab plane": "over 50"}, "hole_density_of_states_mass_mₑ": 3.6, "effective_density_of_valence_states_at_300_K_per_cm3": 1.7e+20, "valence_top_at": "Γ", "distance_to_the_next_valence_band_of_its_spin_eV": 0.14, "distance_to_the_valence_top_of_the_other_spin_eV": 0.2}, "ground_state": {"method": "r²SCAN+U", "program": "dft", "energy_above_hull_meV_per_atom": 43, "magnetic_order": "ferromagnetic", "kind_of_order_is_decided_in_this_method": false}, "notes_on_the_results": {"notes": ["Holes, whose edge lies at Γ: 1.69 mₑ along b, 12.0 at 5° from a and 82 at 5° from the normal to the ab plane, with a harmonic mean of 4.37. Their density-of-states mass, that of one band with both spins which would hold as many carriers as all their valleys do, is 3.63 mₑ. At the edge's own wavevector, the next band of its spin lies 0.20 eV lower. Among the states within 0.1 eV of the edge, that vertical distance falls to about 0.14 eV. The other spin's edge lies about 0.20 eV lower.", "The gap of these bands, 0.74 eV, is well under HSE06's, 1.80, but HSE06 can overstate the gaps of such compounds, so either may be the nearer.", "The remaining notes are on the crystal's structure and ground state.", "The magnetic order is undecided, since the lowest states are too close to rank with confidence."], "on_the_method": {"known_error": "We have no test on magnets or on bands as narrow as its electrons' and holes', whose masses depend strongly on the functional and the U, and whose real carriers often hop as small polarons."}}, "run_times": {"this_property": ["r²SCAN+U single point with band energies, 7 runs (28 atoms, 96 k-points, spin-polarised): from 26 s (bands at 2 k-points) to 2.4 min (bands at 320 k-points) on 16 vCPUs (AMD EPYC), summing to 8.8 min.", "BoltzTraP2, band interpolation and Boltzmann transport (28 atoms, 10 bands, 799 irreducible k-points): 31 s on 4 vCPUs (AMD EPYC).", "Together these used 2.4 vCPU-hours."]}}